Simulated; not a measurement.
{"formula": "LiCaP", "space_group": "Pnma", "property": "band gap under pressure", "method": {"name": "r²SCAN, from cells of slightly less and more volume with the shape and atoms relaxed, at 0 K", "program": "dft", "known_error": "In our tests of r²SCAN on nine mostly stiff crystals without moments, the gap's dE/d ln V was on average 1.0 eV from the measured one and its dE/dP 7 meV per GPa, though a soft crystal's error per GPa can be many times that."}, "notes": ["The remaining notes are on the crystal's structure and ground state.", "The gap in r²SCAN is typically 20 to 30% too narrow, by our tests."], "caution": "The crystal's structure or ground state is in some doubt; see the notes after the results.", "values": {"gap_slope_with_pressure_meV_per_GPa": -62.5, "gap_slope_with_log_volume_eV": 3.02, "least_direct_gap_slope_with_log_volume_eV": 3.02, "hydrostatic_bulk_modulus_GPa": 48.4}, "structure": {"cell": {"a": 7.057, "b": 4.191, "c": 7.711}, "sites": [["Li", "4c", 0.1465, 0.25, 0.0677], ["Ca", "4c", 0.0151, 0.25, 0.6967], ["P", "4c", 0.2688, 0.25, 0.3971]], "relaxed_in": "r²SCAN", "starting_structure": "a calculated one from the Materials Project"}, "ground_state": {"method": "r²SCAN", "program": "dft", "energy_above_hull_meV_per_atom": 0, "band_gap_eV": 1.66, "magnetic_order": "none"}, "notes_on_the_results": {"notes": ["With 2% less and more volume (steps of 0.02 in ln V), and the shape and atoms relaxed, the pressure changes by +1.01 and −0.92 GPa, which is a bulk modulus of 48.4 GPa. Each 1% of volume changes a by 0.29%, b by 0.14% and c by 0.58%.", "The r²SCAN gap changes by −61 meV when squeezed and by +60 meV when stretched, so dE/d ln V is 3.02 eV and dE/dP is −62.5 meV per GPa.", "The gap stays direct, so the least direct gap has nearly the same slope.", "The remaining notes are on the crystal's structure and ground state.", "Only estimates put some other structures of this formula higher, so one may still be lower. They rest partly on a stored DFT result in the DFT code's r²SCAN+rVV10, shifted by a fit to the scale of the DFT code's r²SCAN, and partly on a structure that a learned potential relaxed, and DFT didn't."]}, "run_times": {"this_property": ["r²SCAN relaxation in a fixed cell, 6 runs (12 atoms, 168 k-points): from 5 s (1 step) to 10 s (4 steps) on 16 vCPUs, summing to 46 s.", "r²SCAN single point with band energies, 3 runs (12 atoms, 54 k-points, bands at 54 k-points): 12 to 14 s each on 4 vCPUs (Intel Xeon), summing to 38 s.", "Together these used 15 vCPU-minutes."]}}